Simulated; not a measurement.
{"formula": "Ba2P2O7", "space_group": "Amm2", "property": "band gap", "method": {"name": "HSE06, without phonons or spin–orbit coupling, but for the values that name the coupling", "program": "dft"}, "caution": "The crystal's structure or ground state is in some doubt; see the notes after the results.", "values": {"band_gap_eV": 6.35, "gap_type": "direct", "valence_top_at": "Γ", "conduction_bottom_at": "Γ", "least_direct_gap_eV": 6.35, "band_gap_with_spin_orbit_eV": 6.35}, "structure": {"cell": {"a": 7.193, "b": 15.966, "c": 9.45}, "sites": [["Ba", "2a", 0, 0, 0], ["Ba", "2b", 0.5, 0, 0.317], ["Ba", "4d", 0, 0.1902, 0.4196], ["Ba", "4e", 0.5, 0.1459, 0.7466], ["P", "4c", 0.2163, 0, 0.5977], ["P", "8f", 0.2794, 0.1695, 0.1198], ["O", "2a", 0, 0, 0.5588], ["O", "4c", 0.2445, 0, 0.757], ["O", "4e", 0.5, 0.1747, 0.1598], ["O", "8f", 0.2033, 0.2509, 0.1785], ["O", "8f", 0.211, 0.0926, 0.1983], ["O", "8f", 0.2563, 0.1622, 0.961], ["O", "8f", 0.2895, 0.0792, 0.5273]], "relaxed_in": "r²SCAN", "starting_structure": "a calculated one from the Alexandria database"}, "ground_state": {"method": "r²SCAN", "program": "dft", "energy_above_hull_meV_per_atom": 38, "band_gap_eV": 5.22, "magnetic_order": "none"}, "notes_on_the_results": {"notes": ["Spin–orbit coupling doesn't change the gap in r²SCAN on this structure, and so is taken not to change HSE06's.", "The remaining notes are on the crystal's structure and ground state.", "The crystal's relaxation moved far from the starting structure.", "The crystal lies 38 meV per atom above another structure of this formula, a measured one (COD 2228584) in space group Pnma."], "on_the_method": {"known_error": "In our tests on 19 crystals other than halides to which it gave over 6 eV, HSE06 missed the measured gap, mostly an edge of absorption, by 0.65 eV on average, and was usually too narrow."}}, "run_times": {"this_property": ["HSE06 single point with band energies (33 atoms, 12 k-points, bands at 3 k-points): 31 s on 16 vCPUs (AMD EPYC).", "r²SCAN+SOC single point with band energies (33 atoms, 24 k-points, with a search for the band edges over many further k-points): 2.8 min on 16 vCPUs (AMD EPYC).", "Together these used 52 vCPU-minutes.", "Of these, the runs added for a study of the band edges with spin–orbit coupling (methods run: r²SCAN+SOC) used 44 vCPU-minutes.", "A calculation may also rest on runs that weren't added for it."]}}